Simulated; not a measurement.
{"formula": "Ba2PdRuO6", "space_group": "I4/m", "property": "electric field gradients and quadrupole couplings", "method": {"name": "r²SCAN", "program": "dft", "known_error": "In our tests on 74 crystals, none a known magnet or with a U, 83 quadrupole couplings lay typically 10% from the measured ones, but small ones can be far off, and in four salts with nearly degenerate d orbitals Fe's Mössbauer splittings were mostly 1.6 to 3 times too large."}, "notes": ["The gradients are for atoms at rest. Vzz is the tensor's principal value of largest size. A coupling is the size of eQVzz/h, for the isotope's tabulated quadrupole moment Q (Stone, IAEA, INDC(NDS)-0833, 2021). A site's number counts its element's sites in the structure's order.", "The gradients are those of the magnetic state, whose order, uneven filling of the orbitals or slight distortion can give a site a gradient or an asymmetry that the structure's symmetry forbids. Where it makes a site's atoms differ, the largest is given. An NQR line leaves out the hyperfine field of that order, which would split it.", "The remaining notes are on the crystal's structure and ground state.", "Without a U, r²SCAN can turn an insulating oxide or halide with moments into a metal.", "r²SCAN can give a metal moments that are too large, or that the real one lacks, and can choose the wrong order."], "caution": "Some of these results are doubtful; see the notes after them.", "values": {"sites": {"Ba": {"Vzz_1e21_V_per_m2": -4.94, "asymmetry": 0.01, "isotope": "137Ba", "quadrupole_coupling_size_MHz": 28.2, "highest_NQR_line_MHz": 14.1}, "Pd": {"Vzz_1e21_V_per_m2": null}, "Ru": {"Vzz_1e21_V_per_m2": -4.81, "asymmetry": 0.06, "isotope": "101Ru", "quadrupole_coupling_size_MHz": 53.5, "highest_NQR_line_MHz": 16.0}, "O1": {"Vzz_1e21_V_per_m2": 5.09, "asymmetry": 0.02, "Vzz_axis": "along c (towards a neighbouring Ru)", "isotope": "17O", "quadrupole_coupling_size_MHz": 3.15, "highest_NQR_line_MHz": 0.946}, "O2": {"Vzz_1e21_V_per_m2": 10.3, "asymmetry": 0.35, "Vzz_axis": "at right angles to c (towards a neighbouring Pd)", "isotope": "17O", "quadrupole_coupling_size_MHz": 6.39, "highest_NQR_line_MHz": 1.87}}}, "structure": {"cell": {"a": 5.444, "c": 9.431}, "sites": [["Ba", "4d", 0, 0.5, 0.25], ["Pd", "2a", 0, 0, 0], ["Ru", "2b", 0, 0, 0.5], ["O", "4e", 0, 0, 0.2963], ["O", "8h", 0.1997, 0.3091, 0]], "relaxed_in": "r²SCAN", "starting_structure": "a calculated one from the Alexandria database"}, "ground_state": {"method": "r²SCAN", "program": "dft", "energy_above_hull_meV_per_atom": 66, "magnetic_order": "antiferromagnetic"}, "notes_on_the_results": {"notes": ["In 10²¹ V/m², Vzz comes out as −12.3 (asymmetry 0.01) at Pd. That isn't given as a value, since it's what is left of large parts that cancel, on which our codes have disagreed.", "By Löwdin's projections, O1's p orbital along the axis of Vzz holds 1.56 electrons, and the two across it 1.67 each on average; O2's p orbital along the axis of Vzz holds 1.48 electrons, and the two across it 1.70 each on average. These counts move charge from anions to cations, so they compare only between sites with like neighbours, and to about 0.03 electron. In our tests such counts followed large changes of a gradient, but not always those of about 10%.", "At Ba and Ru, a coarser mesh of k-points may change the gradient by up to a quarter, or by 0.04 × 10²¹ V/m² where it is small.", "The remaining notes are on the crystal's structure and ground state.", "The ground state leaves out spin–orbit coupling, which is strong on Ru, and can change or remove the moments, and with them the order and any gap."]}, "run_times": {"this_property": ["r²SCAN single point with electric field gradients, 2 runs (20 atoms, spin-polarised): 34 s (320 k-points) and 62 s (720 k-points) on 16 vCPUs (AMD EPYC).", "r²SCAN single point (20 atoms, 432 k-points, spin-polarised): 2.9 min on 16 vCPUs (Intel Xeon).", "Together these used 72 vCPU-minutes."]}}